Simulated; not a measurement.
{"formula": "CsMnPO4", "space_group": "Pna2_1", "property": "electric field gradients and quadrupole couplings", "method": {"name": "r²SCAN+U (U = 1.7 eV on Mn)", "program": "dft", "known_error": "In our tests on 74 crystals, none a known magnet or with a U, 83 quadrupole couplings lay typically 10% from the measured ones, but small ones can be far off, and in four salts with nearly degenerate d orbitals Fe's Mössbauer splittings were mostly 1.6 to 3 times too large."}, "notes": ["The gradients are for atoms at rest. Vzz is the tensor's principal value of largest size. A coupling is the size of eQVzz/h, for the isotope's tabulated quadrupole moment Q (Stone, IAEA, INDC(NDS)-0833, 2021). A site's number counts its element's sites in the structure's order.", "The gradients are those of the magnetic state, whose order, uneven filling of the orbitals or slight distortion can give a site a gradient or an asymmetry that the structure's symmetry forbids. Where it makes a site's atoms differ, the largest is given. An NQR line leaves out the hyperfine field of that order, which would split it.", "The remaining notes are on the crystal's structure and ground state.", "In our tests on oxides of divalent Mn or Ni, the gap in r²SCAN with a U was mostly too narrow, by up to 1.8 eV.", "r²SCAN+U can choose the wrong magnetic order, or give one to a crystal that really has none."], "values": {"sites": {"Cs": {"Vzz_1e21_V_per_m2": 6.55, "asymmetry": 0.66, "isotope": "133Cs", "quadrupole_coupling_size_MHz": 0.543, "highest_NQR_line_MHz": 0.111}, "Mn": {"Vzz_1e21_V_per_m2": 1.26, "asymmetry": 0.14, "Vzz_axis": "at 32° to its shortest bond (to O)", "isotope": "55Mn", "quadrupole_coupling_size_MHz": 10.0, "highest_NQR_line_MHz": 3.0}, "P": {"Vzz_1e21_V_per_m2": 0.27, "asymmetry": 0.42}, "O1": {"Vzz_1e21_V_per_m2": 9.81, "asymmetry": 0.02, "isotope": "17O", "quadrupole_coupling_size_MHz": 6.07, "highest_NQR_line_MHz": 1.82}, "O2": {"Vzz_1e21_V_per_m2": 9.33, "asymmetry": 0.17, "isotope": "17O", "quadrupole_coupling_size_MHz": 5.77, "highest_NQR_line_MHz": 1.72}, "O3": {"Vzz_1e21_V_per_m2": 8.8, "asymmetry": 0.2, "isotope": "17O", "quadrupole_coupling_size_MHz": 5.44, "highest_NQR_line_MHz": 1.62}, "O4": {"Vzz_1e21_V_per_m2": 8.76, "asymmetry": 0.21, "isotope": "17O", "quadrupole_coupling_size_MHz": 5.42, "highest_NQR_line_MHz": 1.61}}}, "structure": {"cell": {"a": 9.297, "b": 9.593, "c": 5.57}, "sites": [["Cs", "4a", 0.0044, 0.2154, 0], ["Mn", "4a", 0.18, 0.5808, 0.0115], ["P", "4a", 0.2007, 0.4141, 0.511], ["O", "4a", 0.036, 0.4082, 0.5053], ["O", "4a", 0.2404, 0.7752, 0.1082], ["O", "4a", 0.2514, 0.5331, 0.6778], ["O", "4a", 0.241, 0.9413, 0.7553]], "relaxed_in": "r²SCAN+U (U = 1.7 eV on Mn)", "starting_structure": "a guess, made by putting other elements into another crystal's structure, and relaxing or resizing it with learned potentials"}, "ground_state": {"method": "r²SCAN+U", "program": "dft", "energy_above_hull_meV_per_atom": 0, "magnetic_order": "antiferromagnetic"}, "notes_on_the_results": {"notes": ["Among the atoms of Mn, Vzz lies along 4 different directions.", "By Löwdin's projections, Mn's d orbitals hold 5.22 electrons, and dxy + dx²−y² − (dxz + dyz)/2 − dz² is +0.01, with z along the axis of Vzz. These counts move charge from anions to cations, so they compare only between sites with like neighbours, and to about 0.03 electron. A positive imbalance makes Vzz more positive, but uneven p orbitals, which aren't counted, often outweigh it."]}, "run_times": {"this_property": ["r²SCAN+U single point with electric field gradients (28 atoms, 90 k-points, spin-polarised): 73 s on 16 vCPUs (Intel Xeon).", "r²SCAN+U single point (28 atoms, 90 k-points, spin-polarised): 2.5 min on 16 vCPUs (Intel Xeon).", "Together these used 60 vCPU-minutes."]}}